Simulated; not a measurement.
{"formula": "ScZr3Ir4", "space_group": "Pmmm", "property": "electric field gradients and quadrupole couplings", "method": {"name": "r²SCAN", "program": "dft", "known_error": "These runs use's own PAW data, which differ from the ground state's."}, "notes": ["The gradients are for atoms at rest. Vzz is the tensor's principal value of largest size. A coupling is the size of eQVzz/h, for the isotope's tabulated quadrupole moment Q (Stone, IAEA, INDC(NDS)-0833, 2021). A site's number counts its element's sites in the structure's order.", "Spin–orbit coupling is left out, which can move the gradients at and beside Ir. In our tests it moved some heavy elements' by next to nothing, and Bi's in Bi₂Se₃ by over half."], "caution": "Some of these results are doubtful; see the notes after them.", "values": {"sites": {"Sc": {"Vzz_1e21_V_per_m2": -0.65, "asymmetry": 0.51, "isotope": "45Sc", "quadrupole_coupling_size_MHz": 3.45, "highest_NQR_line_MHz": 0.719}, "Zr1": {"Vzz_1e21_V_per_m2": -1.75, "asymmetry": 0.39, "isotope": "91Zr", "quadrupole_coupling_size_MHz": 7.47, "highest_NQR_line_MHz": 2.18}, "Zr2": {"Vzz_1e21_V_per_m2": -2.64, "asymmetry": 0.02, "isotope": "91Zr", "quadrupole_coupling_size_MHz": 11.2, "highest_NQR_line_MHz": 3.37}, "Ir1": {"Vzz_1e21_V_per_m2": 5.99, "asymmetry": 0.04, "Vzz_axis": "along a", "isotope": "191Ir", "quadrupole_coupling_size_MHz": 118, "highest_NQR_line_MHz": 59.2}, "Ir2": {"Vzz_1e21_V_per_m2": 1.97, "asymmetry": 0.8, "Vzz_axis": "along a", "isotope": "191Ir", "quadrupole_coupling_size_MHz": 39.0, "highest_NQR_line_MHz": 21.5}, "Ir3": {"Vzz_1e21_V_per_m2": 4.16, "asymmetry": 0.32, "Vzz_axis": "along a", "isotope": "191Ir", "quadrupole_coupling_size_MHz": 82.1, "highest_NQR_line_MHz": 41.8}}}, "structure": {"cell": {"a": 3.572, "b": 4.424, "c": 8.848}, "sites": [["Sc", "1a", 0, 0, 0], ["Zr", "1c", 0, 0, 0.5], ["Zr", "2r", 0, 0.5, 0.2463], ["Ir", "1f", 0.5, 0.5, 0], ["Ir", "1h", 0.5, 0.5, 0.5], ["Ir", "2s", 0.5, 0, 0.2503]], "relaxed_in": "r²SCAN", "starting_structure": "a calculated one from the Alexandria database"}, "ground_state": {"method": "r²SCAN", "program": "dft", "energy_above_hull_meV_per_atom": 87, "magnetic_order": "none"}, "notes_on_the_results": {"notes": ["At Ir1, a coarser mesh of k-points changes the gradient by 9%.", "At Ir2, a coarser mesh of k-points changes the gradient by 14%.", "By Löwdin's projections in the DFT code, Ir1's d orbitals hold 8.06 electrons, and dxy + dx²−y² − (dxz + dyz)/2 − dz² is −0.10, with z along the axis of Vzz; Ir2's d orbitals hold 8.01 electrons, and dxy + dx²−y² − (dxz + dyz)/2 − dz² is −0.11, with z along the axis of Vzz; Ir3's d orbitals hold 8.04 electrons, and dxy + dx²−y² − (dxz + dyz)/2 − dz² is −0.11, with z along the axis of Vzz. These counts move charge from anions to cations, so they compare only between sites with like neighbours, and to about 0.03 electron. A positive imbalance makes Vzz more positive, but uneven p orbitals, which aren't counted, often outweigh it.", "The gradient at Ir1, Ir2 and Ir3 is less sure than the known error says.", "At Sc, Zr1 and Zr2, a coarser mesh of k-points may change the gradient by up to a quarter, or by 0.04 × 10²¹ V/m² where it is small.", "Where the asymmetry is near 1, Vzz's sign and axis say little."]}, "run_times": {"this_property": ["r²SCAN single point with electric field gradients (8 atoms, 2,856 k-points): 3.4 min on 4 vCPUs (Intel Xeon).", "r²SCAN single point with electric field gradients on a coarser k-mesh as a check (8 atoms, 1,296 k-points): 64 s on 4 vCPUs (Intel Xeon).", "r²SCAN single point (8 atoms, 640 k-points): 42 s on 4 vCPUs (Intel Xeon).", "Together these used 20 vCPU-minutes."]}}